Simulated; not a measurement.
{"formula": "CdS", "space_group": "F-43m", "property": "point defect", "of": {"defect": "P on S's site"}, "method": {"name": "HSE06 supercell at one k-point, with the atoms relaxed from where r²SCAN left them after a search in PBEsol, and corrected for its size, with r²SCAN's changes of energy in a larger supercell of 128 atoms", "program": "VASP 6.6.1, with our DFT code for the band gap and the permittivities, and pydefect 0.10.1 for the correction", "known_error": "Only two deep acceptors' levels were checked, which were 0.06 and 0.13 eV deeper than measured; it binds localised holes less deeply than our study in r²SCAN, by up to 2 eV in the widest gaps; those tests had no larger supercell and no relaxation in the hybrid."}, "notes": ["Only the nearest neighbours are listed, so longer bonds may be left out.", "The remaining notes are on the crystal's structure and ground state.", "The gap in r²SCAN is typically 20 to 30% too narrow, by our tests."], "caution": "Some of these results are doubtful; see the notes after them.", "values": {"host_band_gap_eV": 2.11, "stable_charges": [2, 1, 0, -1], "transition_levels": [{"charges": "+2/+1", "above_valence_band_eV": 0.44, "below_conduction_band_eV": 1.67}, {"charges": "+1/0", "above_valence_band_eV": 0.65, "below_conduction_band_eV": 1.46}, {"charges": "0/-1", "above_valence_band_eV": 0.86, "below_conduction_band_eV": 1.25}], "capture_of_a_carrier": {"charge_before": 0, "captures": "electron", "zero_phonon_line_eV": 1.25, "relaxation_energy_eV": 0.43, "mean_phonon_energy_meV": 25, "huang_rhys_factor": 17.3, "classical_barrier_to_nonradiative_capture_eV": 0.39, "emission_peak_if_radiative_eV": 0.82, "emission_width_at_300_K_eV": 0.36}}, "measured": ["Measured on CdS (P63mc): defect level above the valence band 600 meV (for P, acceptor).", "Measured on CdS (P63mc): defect level above the valence band 120 meV (for P, acceptor, shallower of two listed levels).", "Measured on CdS (P63mc): defect level above the valence band 600 meV (for P, acceptor, deeper of two levels)."], "structure": {"cell": {"a": 5.878}, "sites": [["Cd", "4a", 0, 0, 0], ["S", "4c", 0.25, 0.25, 0.25]], "relaxed_in": "r²SCAN", "starting_structure": "a measured one from the Crystallography Open Database"}, "ground_state": {"method": "r²SCAN", "program": "our DFT code", "energy_above_hull_meV_per_atom": 0, "magnetic_order": "none"}, "notes_on_the_results": {"notes": ["Charges from +3 to −1 were calculated, in a supercell of 54 atoms whose images lie 12.5 Å apart. There, at one mean-value k-point, away from Γ, VASP relaxed 16 defect structures with PBEsol, and then, with r²SCAN, the best at each charge that the defect held. A relaxation stops, often at its first step in the second functional, once it is predicted to gain under 4 meV more in the first or 8 meV in the second, and that gain is counted. One that runs out of steps may have up to 50 meV left. The size correction (after Kumagai and Oba) uses a static permittivity of 9.1.", "VASP then relaxed the perfect cell and six of the defect's structures in HSE06, on the same lattice. The perfect cell's atoms hardly moved. The valence-band top is the perfect cell's highest level, moved by r²SCAN's step from its k-point to the true top, and the gap of 2.1 eV is HSE06's by our DFT code.", "With r²SCAN, VASP also relaxed the states that are stable or nearly so in a larger supercell, of 128 atoms whose images lie 16.6 Å apart, and corrected them likewise. That changed their energies by −0.08 eV at +3, −0.05 eV at +2, +0.16 eV at +1, +0.07 eV at 0 and −0.02 eV at −1. HSE06 wasn't run in that cell, and its energies at those charges are given the same changes. A still larger cell might move a level by up to as much again, either way.", "As the Fermi level rises through the gap, the defect's charge goes from +2 to +1, then 0, then −1. (+2/+1) lies 0.44 eV above the valence-band top and 1.67 eV below the conduction-band bottom. (+1/0) lies 0.65 eV above the valence-band top and 1.46 eV below the conduction-band bottom. (0/−1) lies 0.86 eV above the valence-band top and 1.25 eV below the conduction-band bottom.", "Counting from the valence-band top, the study from r²SCAN's energies, in the same gap, has (+2/+1) at 0.34 eV; (+1/0) unsettled at 0.36 eV; (0/−1) at 0.97 eV. That study's energy at a charge of 0 isn't plain r²SCAN's, whose self-interaction tends to spread a carrier. The trapped hole's energy is taken from its orbital, as calculated in the same structure without that carrier.", "At a charge of −1, it has 4 Cd at 2.46 Å, where S had 4 Cd at 2.55 Å. At a charge of 0, with one unpaired electron and 50% of the atoms' spin on one P, it has 4 Cd at 2.50 to 2.61 Å, where S had 4 Cd at 2.55 Å. At a charge of +1, it has 1 S at 2.20 Å and 2 Cd at 2.55 Å, where S had 4 Cd at 2.55 Å, and lies 0.7 Å off the site, and one S atom has moved 1.4 Å towards the defect's site. At a charge of +2, with one unpaired electron and 54% of the atoms' spin on one P, it has 1 S at 2.10 Å and 2 Cd at 2.58 to 2.63 Å, where S had 4 Cd at 2.55 Å, and lies 1.1 Å off the site, and one S atom has moved 1.1 Å towards the defect's site.", "The defect's own relaxation in HSE06 gained 0.03 eV at +3, 0.01 eV at +2, 0.01 eV at +1, 0.01 eV at 0 and 0.00 eV at −1. With self-interaction taken out, the study in r²SCAN traps a hole 0.97 eV from the valence-band top, at a charge of 0. Methods can differ by half an eV or more on such a carrier, even on one structure.", "At a charge of 0 the defect can capture an electron from the conduction-band bottom, which frees 1.25 eV. The atoms then move, by 3.4 amu^½ Å in mass-weighted distance, and give 0.43 eV to phonons, so the emission peaks at 0.82 eV. Of that relaxation, 0.13 eV is the correction for the cell's size, mostly for the ions' polarisation beyond it. The motion and its forces are only those within the cell. By the forces that set off that motion, the phonons' mean energy is 25 meV, and so the Huang–Rhys factor is 17. That makes the band 0.24 eV wide at half its height in the cold, and 0.36 eV at 300 K. The two states' parabolas cross 0.39 eV up, which is the classical barrier to capture without light. Any error in HSE06's gap passes into these energies. Stiff modes rule the phonons' mean energy, so the Huang–Rhys factor is a lower bound. In our one test, HSE06 put the emission of C in GaN 0.6 eV too low.", "The charges +1 and 0 are stable by 0.11 eV at most, which is within this method's error, so they may not all be stable.", "Another form of this crystal is 3 meV per atom lower, so this one may be unstable to a distortion that this supercell can't hold."]}, "run_times": {"this_property": ["Our DFT code, r²SCAN single point (2 atoms, 6×6×6 k-mesh): 3 s on 4 vCPUs (AMD EPYC).", "Our DFT code, HSE06 single point (2 atoms, 6×6×6 k-mesh): 4 s on 16 vCPUs (AMD EPYC).", "Our DFT code, r²SCAN single point with band energies (2 atoms, 7×7×7 k-mesh, bands at 4 k-points): 4 s on 4 vCPUs (AMD EPYC).", "Our DFT code, r²SCAN DFPT Γ-point phonons, permittivity and Born charges with their ground state (2 atoms, 7×7×7 k-mesh, 9×9×9 k-mesh for the density and further k-points of its own for the field's response): 11 s on 4 vCPUs (AMD EPYC).", "pydefect, finite-size charge corrections, 33 runs: 2 to 3 s each on 4 vCPUs (AMD EPYC), summing to 81 s.", "Its runs, timed or not, include those on the perfect crystal, and the semilocal search for the defect's structures."]}}